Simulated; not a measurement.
{"formula": "SrLa2Sb2", "space_group": "P4/mbm", "property": "Mössbauer parameters", "of": {"nucleus": "121Sb"}, "method": {"name": "r²SCAN+rVV10", "program": "dft", "known_error": "These runs use the DFT code's usual PAW data, as the ground state did."}, "notes": ["The parameters are for atoms at rest. Velocities are for the γ ray of 37.13 keV. The coupling is eQVzz, for the ground level's tabulated quadrupole moment Q of −543 mb (Stone, IAEA, INDC(NDS)-0833, 2021).", "The hyperfine field rests on the calculated magnetic order, leaves out its orbital and dipolar parts, and isn't given as a value. At Sb in Pd₂MnSb it was 15% too large (Phys. Rev. C 13, OSTI 7362589).", "Spin–orbit coupling is left out, which can move the gradients at and beside Sb. In our tests it moved some heavy elements' by next to nothing, and Bi's in Bi₂Se₃ by over half.", "The gradients are those of the magnetic state, whose order, uneven filling of the orbitals or slight distortion can give a site a gradient or an asymmetry that the structure's symmetry forbids."], "caution": "The crystal's structure or ground state is in some doubt; see the notes after the results.", "values": {"sites": {"Sb": {"isomer_shift_mm_per_s": 1.29, "quadrupole_coupling_mm_per_s": 0.64, "Vzz_1e21_V_per_m2": -1.47, "asymmetry": 0.51, "Vzz_axis": "at right angles to c (towards a neighbouring Sr)", "contact_hyperfine_field_T": null}}}, "structure": {"cell": {"a": 8.756, "c": 4.391}, "sites": [["Sr", "2a", 0, 0, 0], ["La", "4h", 0.1515, 0.6515, 0.5], ["Sb", "4g", 0.3496, 0.8496, 0]], "relaxed_in": "r²SCAN+rVV10", "starting_structure": "a calculated one from the Alexandria database"}, "ground_state": {"method": "r²SCAN+rVV10", "program": "dft", "energy_above_hull_meV_per_atom": 42, "magnetic_order": "antiferromagnetic"}, "notes_on_the_results": {"notes": ["At Sb the calculation gives a contact hyperfine field of size 0.9 T.", "The isomer shift is against InSb, from the density at the nucleus by a straight line that is fitted to the measured shifts of 16 sites. How well it ranks similar crystals hasn't been tested.", "The remaining notes are on the crystal's structure and ground state.", "Only some starts reach its moments, and DFT often gives such a metal moments that the real one lacks, so this one's may not be real.", "In its magnetic order, a distortion strains the crystal by up to 0.4%, which is averaged out in the structure that is given."]}, "run_times": {"this_property": ["r²SCAN+rVV10 single point with electric field gradients (10 atoms, 1,176 k-points, spin-polarised): 6.0 min on 16 vCPUs (Intel Xeon).", "r²SCAN+rVV10 single point with electric field gradients on a coarser k-mesh as a check (10 atoms, 576 k-points, spin-polarised): 4.8 min on 16 vCPUs (Intel Xeon).", "Together these used 2.9 vCPU-hours."]}}